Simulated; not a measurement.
{"formula": "CaNiSi2", "space_group": "P6_3/mmc", "property": "Bader charges", "method": {"name": "r²SCAN, with Bader's analysis of the density", "program": "our DFT code", "known_error": "In our tests on over 100 crystals, our DFT code's and VASP's mean charges of an element differed by 0.01 e in the median, and by about 0.3 e at most, in perchlorates, where our DFT code's match a calculation with all the electrons."}, "notes": ["A Bader charge is not an oxidation state: in a salt it's usually smaller, and in an alloy it also counts how the atoms share the space.", "Our own script averages the atoms' charges, and gives any maximum of the density on a bond between two like atoms of a non-metal or metalloid to those atoms.", "Electrons between the atoms, as in an electride, count as an atom's unless the density has a maximum there."], "values": {"mean_charges_e": {"Ca": 1.35, "Ni": -0.84, "Si": -0.26}, "mean_basin_volumes_Å3": {"Ca": 14.1, "Ni": 16.3, "Si": 19.3}}, "structure": {"cell": {"a": 3.856, "c": 10.703}, "sites": [["Ca", "2c", "1/3", "2/3", 0.25], ["Ni", "2a", 0, 0, 0], ["Si", "4f", "1/3", "2/3", 0.5612]], "relaxed_in": "r²SCAN", "starting_structure": "a calculated one from the Alexandria database"}, "ground_state": {"method": "r²SCAN", "program": "our DFT code", "energy_above_hull_meV_per_atom": 14, "magnetic_order": "none"}, "notes_on_the_results": {"notes": ["The remaining notes are on the crystal's structure and ground state.", "The crystal lies 14 meV per atom above another structure of this formula, one built by analogy with a form of CaNiGe₂, in space group Cmcm."]}, "run_times": {"this_property": ["Our DFT code, r²SCAN single point with Bader charges (8 atoms, 845 k-points): 18 s on 4 vCPUs (Intel Xeon)."]}}